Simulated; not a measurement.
{"formula": "Cs4KReO6", "space_group": "C2/m", "property": "band gap", "method": {"name": "HSE06, without phonons or spin–orbit coupling, but for the values that name the coupling", "program": "dft", "known_error": "In our tests on 25 oxides of early transition metals to which it gave 2 to 4 eV, HSE06 missed the measured gap, mostly an edge of absorption, by 0.4 eV on average, and was usually too wide."}, "notes": ["HSE06's band edges were sought on its k-mesh, at points where the ground state's bands lie at or near their edges, and where its own levels pointed to a narrower gap. So a place that symmetry doesn't fix is usually taken from those bands, and is only rough.", "The change that spin–orbit coupling makes to the gap is from HSE06 made self-consistent with it.", "Coordinates of k are in the reciprocal axes of the conventional cell."], "values": {"band_gap_eV": 3.55, "gap_type": "indirect", "valence_top_at": "near k = (0.15, 0, 0.26)", "conduction_bottom_at": "zone-boundary point k = (0, 1, 0)", "least_direct_gap_eV": 3.63, "least_direct_gap_at": "zone-boundary point k = (0, 1, 0)", "band_gap_with_spin_orbit_eV": 3.51, "least_direct_gap_with_spin_orbit_eV": 3.59}, "structure": {"cell": {"a": 6.894, "b": 12.022, "c": 6.651, "beta": 114.14}, "sites": [["Cs", "4g", 0, 0.3332, 0], ["Cs", "4h", 0, 0.1665, 0.5], ["K", "2a", 0, 0, 0], ["Re", "2d", 0, 0.5, 0.5], ["O", "4i", 0.3393, 0, 0.6732], ["O", "8j", 0.1819, 0.3891, 0.6866]], "relaxed_in": "r²SCAN", "starting_structure": "a calculated one from the Open Quantum Materials Database"}, "ground_state": {"method": "r²SCAN", "program": "dft", "energy_above_hull_meV_per_atom": 14, "band_gap_eV": 2.63, "band_gap_with_spin_orbit_eV": 2.58, "magnetic_order": "none"}, "run_times": {"this_property": ["HSE06 single point with band energies, 2 runs (12 atoms): 10 s (20 k-points, bands at 1 k-point) and 28 s (36 k-points, bands at 6 k-points) on 16 vCPUs (Intel Xeon).", "HSE06+SOC single point with band energies (12 atoms, 20 k-points, bands at 1 k-point): 83 s on 16 vCPUs (Intel Xeon).", "Together these used 32 vCPU-minutes."]}}